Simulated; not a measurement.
{"formula": "Ti5Zn2Sn", "space_group": "I4/mmm", "property": "Mössbauer parameters", "of": {"nucleus": "119Sn"}, "method": {"name": "r²SCAN", "program": "dft", "known_error": "In our tests its isomer shifts missed 27 measured ones by 0.12 mm/s on average, and its splittings were typically a quarter off, and too large for tin(II)."}, "notes": ["The parameters are for atoms at rest. Velocities are for the γ ray of 23.87 keV. The splitting has the sign of eQVzz, for the excited level's tabulated quadrupole moment Q of −132 mb (Stone, IAEA, INDC(NDS)-0833, 2021).", "The hyperfine field rests on the calculated magnetic order, leaves out its orbital and dipolar parts, and isn't given as a value. At Sb in Pd₂MnSb it was 15% too large (Phys. Rev. C 13, OSTI 7362589).", "The isomer shift is against CaSnO₃ or SnO₂, from the density at the nucleus by a straight line that is fitted to the measured shifts of 27 sites. How well it ranks similar crystals hasn't been tested.", "Spin–orbit coupling is left out, which can move the gradients at and beside Sn. In our tests it moved some heavy elements' by next to nothing, and Bi's in Bi₂Se₃ by over half.", "The gradients are those of the magnetic state, whose order, uneven filling of the orbitals or slight distortion can give a site a gradient or an asymmetry that the structure's symmetry forbids.", "The remaining notes are on the crystal's structure and ground state.", "r²SCAN can give a metal moments that are too large, or that the real one lacks, and can choose the wrong order."], "caution": "The crystal's structure or ground state is in some doubt; see the notes after the results.", "structure": {"cell": {"a": 4.043, "c": 16.431}, "sites": [["Ti", "2a", 0, 0, 0], ["Ti", "8g", 0, 0.5, 0.1342], ["Zn", "4e", 0, 0, 0.2498], ["Sn", "2b", 0, 0, 0.5]], "relaxed_in": "r²SCAN", "starting_structure": "a calculated one from the Alexandria database"}, "values": {"sites": {"Sn": {"isomer_shift_mm_per_s": 1.5, "quadrupole_splitting_mm_per_s": -0.17, "Vzz_1e21_V_per_m2": 2.06, "asymmetry": 0, "Vzz_axis": "along c", "contact_hyperfine_field_T": null}}}, "ground_state": {"method": "r²SCAN", "program": "dft", "energy_above_hull_meV_per_atom": 25, "magnetic_order": "ferrimagnetic", "kind_of_order_is_decided_in_this_method": false}, "notes_on_the_results": {"notes": ["At Sn the calculation gives a contact hyperfine field of −5.8 T, counted as positive along the crystal's net spin moment.", "By Löwdin's projections, Sn's valence shell holds 1.38 s and 3.45 p electrons, of which the p orbital along the axis of Vzz holds 1.18 electrons, and the two across it 1.14 each on average. These counts move charge from anions to cations, so they compare only between sites with like neighbours, and to about 0.03 electron. In our tests an imbalance of under 0.2 electron followed the gradient poorly. In a few test crystals an s electron was worth about +3.6 mm/s of shift, and a p electron −0.4.", "The remaining notes are on the crystal's structure and ground state.", "The magnetic order is undecided, since the lowest states are too close to rank with confidence."]}, "run_times": {"this_property": ["r²SCAN single point with electric field gradients, 2 runs (8 atoms, spin-polarised): 42 s (1,600 k-points) and 55 s (3,087 k-points) on 16 vCPUs (AMD EPYC).", "r²SCAN single point (8 atoms, 784 k-points, spin-polarised): 71 s on 4 vCPUs (AMD EPYC).", "Together these used 31 vCPU-minutes."]}}